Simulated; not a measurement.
{"formula": "Li4SeO5", "space_group": "C2/c", "property": "electronic permittivity and Born charges", "method": {"name": "HSE06 perturbation theory, with the ions held, on the structure from r²SCAN", "program": "dft", "known_error": "In our tests of HSE06 on 19 crystals without moments, the electronic permittivity was typically 2% from the measured one, and at worst 35% too low."}, "notes": ["The indices and the reflectance, at normal incidence, hold well below the gap and above the vibrations, and the polarisability is by Clausius and Mossotti's relation. A single permittivity is a mean over directions, and the single index and the reflectance follow from the mean electronic permittivity. The principal indices are listed lowest first, and the birefringence is their spread.", "Tensors have x along a and y in the plane of a and b, and a Born tensor is that of the atom at its site's listed position, with a row for each direction of the field. An element's sites are numbered in the structure's order.", "The structure's stability wasn't tested in HSE06.", "The remaining notes are on the crystal's structure and ground state.", "The gap in r²SCAN is typically 20 to 30% too narrow, by our tests."], "caution": "The crystal's structure or ground state is in some doubt; see the notes after the results.", "values": {"electronic_permittivity": 2.77, "refractive_index": 1.66, "principal_refractive_indices": [1.639, 1.647, 1.706], "birefringence": 0.067, "reflectance_below_the_gap": 0.062, "electronic_polarisability_Å3_per_formula_unit": 8.5, "electronic_permittivity_tensor": [[2.88, 0, -0.07], [0, 2.69, 0], [-0.07, 0, 2.74]], "born_charges_e": [{"site": "Li1", "mean": 1.12, "tensor": [[1.12, -0.02, -0.17], [-0.13, 1.16, -0.12], [-0.19, 0.15, 1.1]]}, {"site": "Li2", "mean": 1.01, "tensor": [[1.14, -0.19, 0.11], [-0.27, 0.91, 0.06], [0.13, 0.14, 0.99]]}, {"site": "Se", "mean": 3.77, "tensor": [[4.53, 0, -0.47], [0, 3.19, 0], [-0.48, 0, 3.6]]}, {"site": "O1", "mean": -1.59, "tensor": [[-1.46, 0, 0.11], [0, -2.06, 0], [0.16, 0, -1.24]]}, {"site": "O2", "mean": -1.58, "tensor": [[-1.56, 0.24, -0.14], [0.2, -1.38, 0.3], [-0.14, 0.39, -1.8]]}, {"site": "O3", "mean": -1.65, "tensor": [[-2.23, 0.02, 0.39], [0.04, -1.25, 0.06], [0.36, -0.01, -1.46]]}]}, "structure": {"cell": {"a": 8.692, "b": 5.725, "c": 7.797, "beta": 98.22}, "sites": [["Li", "8f", 0.1063, 0.1717, 0.4432], ["Li", "8f", 0.1984, 0.3354, 0.1464], ["Se", "4e", 0, 0.6714, 0.25], ["O", "4e", 0, 0.3711, 0.25], ["O", "8f", 0.0889, 0.1785, 0.9265], ["O", "8f", 0.178, 0.3288, 0.6596]], "relaxed_in": "r²SCAN", "starting_structure": "a calculated one from the Materials Project"}, "ground_state": {"method": "r²SCAN", "program": "dft", "energy_above_hull_meV_per_atom": 0, "magnetic_order": "none"}, "notes_on_the_results": {"notes": ["The remaining notes are on the crystal's structure and ground state.", "Learned potentials relaxed some other structures of this formula and put them higher, and DFT didn't calculate them, so one may still be lower."]}, "run_times": {"this_property": ["HSE06 single point (20 atoms, 18 k-points): 9 s on 16 vCPUs (AMD EPYC).", "HSE06 DFPT permittivity and Born charges with their ground state (20 atoms, 18 k-points, further k-points of its own for the field's response): 58 s on 16 vCPUs (AMD EPYC).", "Together these used 18 vCPU-minutes."]}}